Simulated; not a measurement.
{"formula": "Ge2SiO6", "space_group": "C2/c", "property": "point defect", "of": {"defect": "Ge vacancy"}, "method": {"name": "r²SCAN supercell at one k-point, searched from several starting structures in PBEsol, corrected for its size, and set against HSE06's band edges", "program": "VASP 6.6.1, with our DFT code for the band edges and the permittivity, and pydefect 0.10.1 for the correction"}, "notes": ["Charges from +2 to −4 were calculated, in a supercell of 72 atoms whose images lie 10.6 Å apart. There, at one mean-value k-point, away from Γ, VASP relaxed 51 defect structures with PBEsol, and then, with r²SCAN, the best at each charge that the defect held. A relaxation stops, often at its first step in the second functional, once it is predicted to gain under 4 meV more in the first or 8 meV in the second, and that gain is counted. One that runs out of steps may have up to 50 meV left. The size correction (after Kumagai and Oba) uses a static permittivity of 4.0 to 5.1 by axis.", "The remaining notes are on the crystal's structure and ground state.", "The crystal's structure is within 0.1 Å of space group Ibam.", "The gap in r²SCAN is typically 20 to 30% too narrow, by our tests."], "caution": "Some of these results are doubtful; see the notes after them.", "values": {"stable_charges": null, "transition_levels": null, "formation_energy_with_fermi_level_at_valence_band_top_eV": null, "formation_energy_with_fermi_level_in_mid_gap_eV": null}, "structure": {"cell": {"a": 10.689, "b": 11.198, "c": 5.162, "beta": 118.77}, "sites": [["Ge", "8f", 0.2495, 0.0839, 0.378], ["Si", "4e", 0, 0.2509, 0.25], ["O", "8f", 0.0983, 0.3329, 0.537], ["O", "8f", 0.0989, 0.169, 0.1604], ["O", "8f", 0.2485, 0.0496, 0.7076]], "relaxed_in": "r²SCAN", "starting_structure": "a calculated one from the Alexandria database"}, "ground_state": {"method": "r²SCAN", "program": "our DFT code", "energy_above_hull_meV_per_atom": 76, "magnetic_order": "none"}, "notes_on_the_results": {"notes": ["The band edges are HSE06's, by our DFT code, 5.9 eV apart. Aligned by the mean electrostatic potential, HSE06's valence-band top lies 0.87 eV below r²SCAN's, and its conduction-band bottom 0.36 eV above r²SCAN's, whose gap is 4.68 eV with the supercell's settings. Unless it is said below, a deep level stays put while those edges move, so its depth changes by that edge's shift.", "The defect's levels aren't settled, since at a charge of +2, 0, −1, −2 and −4 the whole cell rearranged. Started from the same rearrangement, the perfect supercell gains nothing that matters in PBEsol, so the rearrangement is the defect's own, and reaches too far for this cell.", "The study goes on without counting those runs of the defect, so none of the numbers below is settled. As the Fermi level rises through the gap, the defect's charge goes from +2 to +1, then 0, then −2, then −4. (+2/+1) lies 0.67 eV above the valence-band top and 5.24 eV below the conduction-band bottom. (+1/0) lies 2.18 eV above the valence-band top and 3.72 eV below the conduction-band bottom. (0/−2) lies 3.17 eV above the valence-band top and 2.73 eV below the conduction-band bottom. It takes more than one electron at once (negative U), and there the charge −1 lies 0.46 eV higher. (−2/−4) lies 5.37 eV above the valence-band top and 0.53 eV below the conduction-band bottom. It takes more than one electron at once (negative U), and there the charge −3 lies 0.14 eV higher.", "At a charge of −4, one Ge atom nearby moves 1.6 Å, to lie between two empty sites, and then has 6 O at 1.79 to 2.11 Å. At a charge of −2, one O atom nearby moves 1.0 Å, and then has 1 O at 1.50 Å, while 5 other O atoms move 0.5 to 0.9 Å. At a charge of 0, with two unpaired electrons and 84% of the atoms' spin on two O, one O atom nearby moves 1.2 Å towards the site, and then has 1 O at 1.44 Å, while one other O atom moves 0.9 Å towards the site. At a charge of +1, with one unpaired electron and 66% of the atoms' spin on one O, one O atom nearby moves 2.1 Å, into the empty site, and then has 2 O at 1.44 Å. At a charge of +2, one O atom nearby moves 2.1 Å, into the empty site, and then has 3 O at 1.46 to 1.48 Å.", "Formation energy, not settled: 7.50 eV with the Fermi level in mid-gap (4.65 eV at the valence-band top and 0.97 eV at the conduction-band bottom), under the conditions of growth that favour the defect most, with a chemical potential, counted from the element at 0 K, of −3.25 eV for Ge, in equilibrium with O₂ gas at 1000 K and 1 bar and solid GeO₂ from the Materials Project. Under the conditions that favour it least, it costs 3.25 eV more. These energies put the crystal 76 meV per atom above its competing phases of other formulas, so it is taken as level with them, which narrows the chemical potentials' range or fixes them.", "At a charge of −1 the defect can capture an electron from the conduction-band bottom, which frees 3.19 eV. Its luminescence isn't settled, since its levels aren't, so these numbers are only for information. The atoms then rearrange, by 22.1 amu^½ Å in mass-weighted distance, and give 3.06 eV to phonons, so the emission peaks at 0.13 eV. Of that relaxation, 0.19 eV is the correction for the cell's size, mostly for the ions' polarisation beyond it. The motion and its forces are only those within the cell. An atom moves by 1.5 Å or more, so that distance is too long if a like site lies nearer. By the forces that set off that motion, the phonons' mean energy is 39 meV, and so the Huang–Rhys factor is 79. That makes the band 0.81 eV wide at half its height in the cold, and 1.02 eV at 300 K. The two states' parabolas cross 0.00 eV up, which is the classical barrier to capture without light. Any error in HSE06's gap passes into these energies. This capture is at the level (−1/−2), 2.71 eV above the valence-band top and 3.19 eV below the conduction-band bottom. That isn't among the levels above, since the state at a charge of −1 misses being stable by 0.46 eV where it comes nearest. In that state, with one unpaired electron and 50% of the atoms' spin on one Ge, one O atom nearby moves 2.3 Å, into the empty site, and then has 2 O at 1.45 Å, while one other O atom moves 1.2 Å away from the site.", "At a charge of +2, 0, −1, −2, −3 and −4 at least one starting structure didn't settle, or rearranged the whole cell, and is left out. At a charge of −2 or above, the vacancy's holes can bond the anions around it in many ways. So further starting structures brought those anions together, or moved one towards the empty site. The most promising new structures, if any, were also relaxed in r²SCAN, and count where it finds them clearly lower. A still lower one isn't ruled out.", "These further numbers aren't settled. States at a charge of +2, 0, −1, −2 and −4 aren't counted, since the whole cell rearranged. If they are counted, then by r²SCAN's own states, at +2, +1, 0, −1, −2, −3 and −4, (+2/0) lies 0.60 eV above the valence-band top, (0/−2) lies 1.62 eV below the conduction-band bottom, (−2/−4) lies 0.79 eV below the conduction-band bottom, the uncounted state at a charge of −1 misses being stable by 0.31 eV and the uncounted state at a charge of −2 misses being stable by 0.13 eV. The formation energy in mid-gap is then 5.27 eV, under the conditions of growth that favour the defect most.", "Each charge's spin was chosen at a k-point that splits degenerate levels, and in PBEsol unless another came close there, so a higher one may be the true one. At a charge of +2 it has in effect become O on Ge's site beside a vacancy of O. No barrier to that change was calculated, so a plain vacancy may persist, with other levels. Only the nearest neighbours are listed, so longer bonds may be left out."], "on_the_method": {"known_error": "This sort of defect wasn't checked systematically, but donors' levels deeper than 0.1 eV were 0.4 eV from measured ones on average, and anion vacancies' 0.6 eV; formation energies were 0.5 eV off for Schottky and Frenkel pairs, nearly all in halides, and a like calculation of neutral oxygen vacancies was 0.8 eV off."}}, "run_times": {"this_property": ["Our DFT code, r²SCAN single point, 2 runs (18 atoms): 11 s (45 k-points) and 33 s (144 k-points) on 4 vCPUs (Intel Xeon).", "Our DFT code, HSE06 single point with band energies (18 atoms, 18 k-points, bands at 1 k-point): 44 s on 16 vCPUs (AMD EPYC).", "Our DFT code, r²SCAN single point with band energies (18 atoms, 81 k-points, bands at 4 k-points): 22 s on 4 vCPUs (Intel Xeon Platinum 8488C).", "Our DFT code, r²SCAN DFPT Γ-point phonons, permittivity and Born charges with their ground state (18 atoms, 45 k-points, further k-points of its own for the field's response): 25 s on 16 vCPUs (AMD EPYC).", "pydefect, finite-size charge corrections, 46 runs: 2 to 3 s each on 4 vCPUs, summing to 1.9 min.", "Its runs, timed or not, include those on the perfect crystal, and any on an element, but not those behind its hull of competing phases."]}}